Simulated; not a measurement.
{"formula": "Tl2HgGeSe4", "space_group": "I-42m", "property": "band gap", "method": {"name": "HSE06, without phonons or spin–orbit coupling, but for the values that name the coupling", "program": "dft", "known_error": "In our tests on 56 compounds of Tl, Pb or Bi, HSE06 without spin–orbit coupling missed the measured gap by 0.5 eV on average, and was usually too wide."}, "notes": ["The change that spin–orbit coupling makes to the gap is from HSE06 made self-consistent with it.", "In our tests on 16 gaps under 4 eV, HSE06 with the coupling was 0.2 eV narrower than measured on average, and it can be 1 eV narrower in an ionic crystal.", "Coordinates of k are in the reciprocal axes of the conventional cell."], "values": {"band_gap_eV": 1.17, "gap_type": "direct", "valence_top_at": "zone-boundary point k = (1, 0, 0)", "conduction_bottom_at": "zone-boundary point k = (1, 0, 0)", "least_direct_gap_eV": 1.17, "band_gap_with_spin_orbit_eV": 0.95, "least_direct_gap_with_spin_orbit_eV": 0.95}, "measured": ["Measured: band gap 1.28 eV (tetragonal I-42m, 300 K, optical absorption)."], "structure": {"cell": {"a": 7.971, "c": 6.809}, "sites": [["Tl", "4c", 0, 0.5, 0], ["Hg", "2a", 0, 0, 0], ["Ge", "2b", 0, 0, 0.5], ["Se", "8i", 0.167, 0.167, 0.2854]], "relaxed_in": "r²SCAN+rVV10", "starting_structure": "a calculated one, made by putting other elements into a structure from the Materials Project or the Crystallography Open Database and relaxing it with the learned potential PET-OMat"}, "ground_state": {"method": "r²SCAN+rVV10", "program": "dft", "energy_above_hull_meV_per_atom": 0, "band_gap_eV": 0.88, "band_gap_with_spin_orbit_eV": 0.73, "magnetic_order": "none"}, "run_times": {"this_property": ["HSE06 single point with band energies, 2 runs (8 atoms): 6 s (3×3×3 k-mesh, bands at 1 k-point) and 18 s (4×4×4 k-mesh, bands at 3 k-points) on 16 vCPUs (AMD EPYC).", "HSE06+SOC single point with band energies (8 atoms, 3×3×3 k-mesh, bands at 1 k-point): 46 s on 16 vCPUs (AMD EPYC).", "Together these used 19 vCPU-minutes."]}}